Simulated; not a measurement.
{"material": "amorphous SiO₂/largely crystalline HfO₂ with an oxide layer of 50% Nb and 50% Zr", "family": "dipole layers between amorphous silica and largely crystalline hafnia", "design": {"dopant": "Nb", "codopant": "Zr", "share": 50}, "added_cations_1e14_per_cm2": {"Nb": 3.63, "Zr": 3.63}, "method": "Learned potentials made this structure. NEP89 quenched the two films, and PET-MAD relaxed them, and then, with every mass set to 25 u, melted the middle of the stack at 5000 K, held it at 3200 K for 4.5 ps, cooled it to 1400 K in 9 ps and then to 100 K, and relaxed it. r²SCAN at 500 eV (PAW, Γ point, dipole correction) then relaxed it for up to 12 steps, towards 0.12 eV/Å. Atoms tagged 0 stayed where the potentials put them, and those tagged 2 moved as one body. The undoped stacks' and crystalline oxides' values were calculated beforehand in the DFT code, with the same PAW files. A threshold shift is the vacuum step of a blank, which is the same stack with a layer of HfO₂, less this stack's.", "check_against_measurements": "This method missed its check: for six elements, differences between mean shifts were 0.32 V off, where 0.25 was allowed and predicting no change gives 0.44. That supports a large change's direction, and not its size. The other quantities are unchecked. No measured shift was compared for Nb. No measured shift was compared for Zr.", "limits": "There is no silicon channel, gate metal or fixed charge, and the layer was put at the interface by hand. The potentials have no explicit long-range electrostatics. PET-MAD's energies favour large dipoles more than r²SCAN's do, so it probably exaggerates differences between layers. The slab's free faces can set its gap. The melt's height is fixed by an assumed volume for each oxide, which the added thickness mostly repeats.", "note": "This is one small glass. Its step scatters from glass to glass by 0.6 to 1.2 V, depending on the layer, so only the mean of many is a prediction. A state's shares are as the DFT code divides it among the atoms, and another division would give other shares.", "zero_of_the_shifts": "The blank only adds HfO₂ to HfO₂, which should shift nothing, yet its vacuum step lies 0.26 ± 0.05 V from that of the stack with no layer, for an unknown cause. So the zero of these shifts is unsure by about that much, and those from the blank were mostly more negative than the measured ones. This layer's mean shift is negative from the blank and positive from the stack with no layer, so the calculation doesn't show which way it moves a threshold.", "threshold_shift_of_all_cells_V": {"mean": -0.132, "standard_error": 0.067, "cells": 126, "mean_from_the_stack_with_no_layer": 0.133}, "r2SCAN": {"vacuum_step_hafnia_less_silica_eV": -1.647, "slab_gap_eV": 3.2, "highest_filled_state_shares": {"Si": 0.0, "O": 0.95, "Hf": 0.04, "Zr": 0.01, "Nb": 0.0}, "lowest_empty_state_shares": {"Si": 0.0, "O": 0.37, "Hf": 0.05, "Zr": 0.07, "Nb": 0.52}, "threshold_shift_V": 0.255, "largest_force_left_eV_per_angstrom": 0.11, "dopants": {"Nb": {"effective_coordination_number": 4.44, "oxygen_bond_angstrom": 1.9, "share_of_its_oxygens_on_Si": 0.12, "share_of_its_oxygens_on_Hf": 0.44}, "Zr": {"effective_coordination_number": 4.8, "oxygen_bond_angstrom": 2.057, "share_of_its_oxygens_on_Si": 0.11, "share_of_its_oxygens_on_Hf": 0.63}}, "Si_O_Si_bridges": 45, "oxygens_on_one_Si": 6, "O_O_bonds": 0}, "structure_from_the_learned_potentials": {"cell_angstrom": [10.5, 10.5, 29.0], "elements": "Si O O O O O O O O O Si Si O Si O O O O O Si O O Si Si Si O O Si O O O O O Si Si Si Si O O O Si O Si O O Si O Si O O O O O O O Si Si O O Si O Si Si O O Si O O O O O Si Hf Hf O Hf Hf O O O Hf O Hf O O O O O O O O O O O Hf Hf O O O O O O O O O O O Hf O O O Hf O Hf Hf O Hf O O Hf O Hf Hf O O Hf O O Hf O O Hf Hf O Hf O O O Hf O Hf O O Hf Zr O Nb O O Zr O O O Nb O O O O O O O O Zr O O Nb O Zr O Nb", "tags": "01001000000011111010000110011010001111010101011010101011001001100001111011121212221222222221112211222112122112121211121212221112211121211112122111111111111111111111111111", "positions_angstrom": [[1.001, 0.464, 6.008], [0.647, 9.123, 9.67], [0.733, 9.462, 5.381], [10.414, 1.648, 5.666], [2.635, 8.759, 11.292], [9.079, 9.995, 8.345], [3.467, 5.588, 7.22], [7.79, 6.24, 5.02], [2.524, 7.428, 5.395], [0.857, 7.606, 7.333], [3.625, 1.691, 6.472], [9.263, 5.832, 5.603], [9.026, 1.553, 12.061], [3.759, 8.947, 12.412], [5.339, 4.477, 10.408], [7.394, 3.787, 11.869], [7.156, 6.248, 11.602], [1.061, 4.887, 7.57], [0.502, 10.239, 12.029], [0.24, 6.236, 7.963], [2.949, 3.075, 6.958], [9.174, 3.035, 7.7], [0.988, 7.881, 5.73], [6.854, 4.954, 10.76], [1.968, 3.596, 12.351], [4.939, 6.402, 5.072], [7.831, 2.153, 5.642], [0.004, 1.206, 11.492], [0.224, 6.175, 9.593], [4.55, 7.909, 7.152], [4.734, 1.957, 9.814], [6.599, 3.22, 7.7], [0.977, 0.293, 7.614], [2.572, 4.368, 7.833], [7.653, 2.201, 11.506], [0.057, 10.385, 8.86], [0.392, 5.984, 11.224], [7.278, 9.114, 10.218], [10.41, 6.859, 5.01], [5.224, 8.429, 11.932], [3.802, 6.824, 6.187], [7.78, 2.264, 9.878], [9.294, 2.764, 6.076], [7.8, 4.804, 9.431], [5.089, 1.95, 5.804], [5.732, 8.611, 10.425], [2.988, 3.99, 9.355], [7.906, 3.385, 8.677], [1.003, 2.408, 11.84], [3.947, 0.714, 7.705], [1.573, 7.342, 18.354], [9.305, 6.053, 7.227], [10.479, 1.136, 9.873], [6.349, 5.993, 7.182], [1.692, 5.041, 11.637], [4.156, 3.387, 10.318], [7.565, 9.588, 8.676], [6.233, 4.165, 5.245], [0.473, 7.515, 11.791], [6.339, 5.727, 5.575], [6.504, 0.295, 8.45], [4.98, 0.592, 8.943], [1.035, 8.914, 11.225], [2.498, 0.951, 5.56], [7.126, 8.416, 7.657], [6.422, 2.822, 6.113], [9.533, 4.225, 5.35], [9.712, 5.27, 12.011], [5.584, 7.284, 9.477], [3.517, 3.139, 11.842], [4.716, 9.778, 9.85], [5.906, 7.376, 7.887], [5.309, 0.36, 19.677], [1.961, 2.919, 19.577], [10.264, 7.096, 20.088], [8.826, 7.164, 23.561], [8.628, 2.622, 19.657], [1.822, 8.418, 21.977], [3.29, 4.487, 20.352], [1.826, 0.443, 22.171], [3.575, 9.83, 22.46], [5.325, 8.418, 21.979], [8.84, 5.729, 19.683], [0.078, 6.014, 23.985], [3.575, 3.207, 23.932], [8.825, 5.691, 22.175], [0.075, 8.454, 23.933], [5.323, 3.167, 21.975], [7.071, 3.206, 23.931], [7.074, 8.456, 23.936], [3.576, 0.767, 23.985], [3.858, 2.066, 19.729], [7.118, 9.919, 20.335], [3.297, 1.845, 15.514], [3.575, 4.579, 22.46], [0.075, 9.828, 22.463], [3.472, 8.816, 16.353], [3.626, 5.465, 15.722], [0.076, 3.205, 23.93], [7.074, 0.766, 23.99], [1.826, 3.168, 21.975], [9.504, 9.572, 18.122], [1.853, 10.278, 18.248], [3.576, 6.016, 23.988], [1.756, 2.374, 17.617], [8.824, 8.418, 21.979], [5.327, 0.442, 22.171], [1.953, 8.982, 19.637], [3.422, 7.903, 13.617], [5.324, 5.693, 22.172], [3.648, 9.906, 20.386], [7.075, 9.829, 22.465], [7.518, 7.248, 19.739], [1.827, 7.163, 23.559], [8.886, 8.834, 19.805], [1.89, 3.541, 13.958], [5.485, 9.294, 16.589], [8.824, 0.442, 22.176], [3.31, 7.274, 20.185], [5.326, 1.914, 23.559], [6.598, 2.043, 19.601], [8.825, 1.914, 23.56], [5.324, 7.164, 23.561], [7.073, 6.017, 23.985], [0.174, 9.685, 20.411], [5.326, 7.379, 19.946], [7.402, 8.979, 16.55], [0.076, 0.766, 23.986], [1.826, 1.915, 23.559], [9.25, 6.518, 17.576], [4.821, 3.487, 17.6], [1.724, 6.021, 19.95], [7.074, 4.58, 22.46], [0.143, 1.9, 19.676], [0.076, 4.579, 22.46], [8.835, 4.162, 18.403], [6.084, 5.575, 13.874], [5.352, 5.66, 19.109], [7.72, 7.085, 16.289], [1.828, 5.693, 22.169], [8.181, 5.42, 13.244], [3.571, 8.457, 23.931], [8.824, 3.168, 21.977], [5.246, 3.73, 19.649], [0.13, 0.684, 17.82], [5.443, 0.336, 15.079], [5.072, 2.038, 16.475], [1.407, 6.992, 15.531], [1.641, 4.762, 18.412], [0.63, 5.969, 17.044], [5.036, 0.562, 17.684], [7.041, 5.053, 16.512], [6.39, 1.441, 12.192], [5.454, 4.981, 15.405], [5.177, 3.207, 14.678], [0.232, 4.137, 16.161], [8.467, 3.86, 14.485], [3.734, 10.491, 12.858], [5.349, 8.832, 18.621], [7.285, 4.396, 20.377], [0.3, 1.32, 15.723], [8.888, 1.814, 17.804], [8.528, 3.427, 16.387], [8.587, 6.82, 14.615], [6.892, 2.252, 16.32], [3.226, 7.332, 15.36], [5.54, 7.244, 15.931], [4.905, 1.412, 13.498], [0.093, 4.574, 20.408], [1.535, 2.654, 15.717]]}, "structure_after_r2SCAN": {"cell_angstrom": [10.5, 10.5, 29.0], "elements": "Si O O O O O O O O O Si Si O Si O O O O O Si O O Si Si Si O O Si O O O O O Si Si Si Si O O O Si O Si O O Si O Si O O O O O O O Si Si O O Si O Si Si O O Si O O O O O Si Hf Hf O Hf Hf O O O Hf O Hf O O O O O O O O O O O Hf Hf O O O O O O O O O O O Hf O O O Hf O Hf Hf O Hf O O Hf O Hf Hf O O Hf O O Hf O O Hf Hf O Hf O O O Hf O Hf O O Hf Zr O Nb O O Zr O O O Nb O O O O O O O O Zr O O Nb O Zr O Nb", "tags": "01001000000011111010000110011010001111010101011010101011001001100001111011121212221222222221112211222112122112121211121212221112211121211112122111111111111111111111111111", "positions_angstrom": [[1.001, 0.464, 6.008], [0.693, 9.218, 9.698], [0.733, 9.462, 5.381], [10.414, 1.648, 5.666], [2.691, 8.98, 11.354], [9.079, 9.995, 8.345], [3.467, 5.588, 7.22], [7.79, 6.24, 5.02], [2.524, 7.428, 5.395], [0.857, 7.606, 7.333], [3.625, 1.691, 6.472], [9.263, 5.832, 5.603], [9.079, 1.71, 12.094], [3.852, 9.166, 12.434], [5.404, 4.491, 10.402], [7.489, 3.952, 11.887], [7.164, 6.377, 11.506], [1.061, 4.887, 7.57], [0.522, 10.377, 12.041], [0.24, 6.236, 7.963], [2.949, 3.075, 6.958], [9.174, 3.035, 7.7], [0.988, 7.881, 5.73], [6.908, 5.03, 10.729], [2.001, 3.724, 12.288], [4.939, 6.402, 5.072], [7.831, 2.153, 5.642], [0.027, 1.329, 11.471], [0.229, 6.254, 9.584], [4.55, 7.909, 7.152], [4.744, 1.974, 9.813], [6.599, 3.22, 7.7], [0.977, 0.293, 7.614], [2.572, 4.368, 7.833], [7.698, 2.354, 11.556], [0.045, 10.432, 8.865], [0.444, 6.117, 11.204], [7.292, 9.119, 10.216], [10.41, 6.859, 5.01], [5.265, 8.53, 11.95], [3.802, 6.824, 6.187], [7.765, 2.32, 9.922], [9.294, 2.764, 6.076], [7.837, 4.828, 9.397], [5.089, 1.95, 5.804], [5.747, 8.622, 10.427], [3.021, 4.011, 9.351], [7.906, 3.385, 8.677], [1.05, 2.53, 11.764], [3.947, 0.714, 7.705], [1.722, 7.772, 18.376], [9.305, 6.053, 7.227], [10.44, 1.204, 9.856], [6.349, 5.993, 7.182], [1.738, 5.159, 11.57], [4.206, 3.422, 10.298], [7.565, 9.588, 8.676], [6.233, 4.165, 5.245], [0.574, 7.635, 11.784], [6.339, 5.727, 5.575], [6.504, 0.295, 8.45], [4.983, 0.604, 8.943], [1.093, 9.059, 11.251], [2.498, 0.951, 5.56], [7.126, 8.416, 7.657], [6.422, 2.822, 6.113], [9.533, 4.225, 5.35], [9.755, 5.456, 12.016], [5.57, 7.3, 9.478], [3.56, 3.242, 11.836], [4.729, 9.791, 9.85], [5.906, 7.376, 7.887], [5.463, 0.817, 19.703], [2.114, 3.368, 19.584], [10.397, 7.567, 20.072], [8.979, 7.656, 23.581], [8.78, 3.093, 19.69], [1.975, 8.911, 21.997], [3.439, 4.956, 20.366], [1.978, 0.936, 22.192], [3.728, 10.323, 22.481], [5.478, 8.911, 21.999], [8.964, 6.203, 19.672], [0.231, 6.507, 24.005], [3.728, 3.7, 23.952], [8.978, 6.184, 22.195], [0.228, 8.946, 23.954], [5.476, 3.66, 21.996], [7.224, 3.699, 23.951], [7.227, 8.949, 23.956], [3.729, 1.26, 24.005], [4.019, 2.532, 19.746], [7.284, 10.406, 20.36], [3.429, 2.234, 15.497], [3.728, 5.072, 22.481], [0.228, 10.321, 22.483], [3.61, 9.222, 16.417], [3.757, 5.82, 15.782], [0.228, 3.698, 23.95], [7.227, 1.259, 24.01], [1.978, 3.661, 21.996], [9.637, 10.02, 18.13], [1.997, 10.72, 18.283], [3.729, 6.509, 24.008], [1.934, 2.81, 17.629], [8.977, 8.911, 21.999], [5.48, 0.935, 22.191], [2.096, 9.43, 19.669], [3.507, 8.198, 13.694], [5.477, 6.186, 22.192], [3.789, 10.38, 20.408], [7.227, 10.322, 22.485], [7.659, 7.716, 19.778], [1.979, 7.656, 23.579], [9.034, 9.3, 19.825], [1.912, 3.736, 13.892], [5.619, 9.702, 16.629], [8.977, 0.935, 22.196], [3.458, 7.738, 20.22], [5.478, 2.406, 23.579], [6.751, 2.522, 19.634], [8.978, 2.407, 23.581], [5.477, 7.656, 23.581], [7.226, 6.51, 24.005], [0.314, 10.169, 20.426], [5.472, 7.823, 19.99], [7.532, 9.374, 16.529], [0.228, 1.259, 24.006], [1.979, 2.408, 23.579], [9.366, 6.962, 17.526], [4.952, 3.915, 17.606], [1.881, 6.467, 19.957], [7.226, 5.072, 22.48], [0.303, 2.379, 19.695], [0.229, 5.072, 22.48], [8.973, 4.616, 18.413], [6.163, 5.973, 13.896], [5.491, 6.115, 19.132], [7.836, 7.489, 16.2], [1.981, 6.186, 22.189], [8.22, 5.738, 13.212], [3.724, 8.95, 23.951], [8.977, 3.661, 21.997], [5.395, 4.187, 19.66], [0.267, 1.12, 17.864], [5.541, 0.734, 15.138], [5.185, 2.447, 16.494], [1.547, 7.393, 15.579], [1.779, 5.192, 18.432], [0.753, 6.382, 17.064], [5.207, 0.986, 17.72], [7.169, 5.484, 16.538], [6.424, 1.663, 12.274], [5.575, 5.341, 15.432], [5.311, 3.574, 14.686], [0.373, 4.527, 16.179], [8.552, 4.259, 14.516], [3.898, 10.708, 12.873], [5.505, 9.267, 18.665], [7.447, 4.88, 20.396], [0.439, 1.689, 15.778], [9.028, 2.255, 17.857], [8.642, 3.846, 16.418], [8.648, 7.212, 14.496], [7.007, 2.693, 16.353], [3.381, 7.711, 15.457], [5.649, 7.636, 15.966], [4.909, 1.736, 13.542], [0.231, 5.06, 20.428], [1.648, 3.037, 15.731]]}, "run_times": ["melt and quench of 2 cells with the learned potential PET-MAD, 64 runs (170 atoms): 2,002 to 7,638 s each on 4 vCPUs (AMD EPYC, Intel Xeon).", "r²SCAN relaxation, 128 runs (170 atoms): 120 to 1,322 s each on 16 vCPUs (AMD EPYC, Intel Xeon).", "HSE06 single point, 4 runs (170 atoms): 693 to 792 s each on 16 vCPUs (AMD EPYC)."]}